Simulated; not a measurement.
{"molecule": "SeMeBr", "what": "The cross section and rate for the ionisation of bromo(methyl)selenium by electrons, with its polarisability, in the gas", "formula": "CH3BrSe", "ligands": {"Me": "methyl"}, "about": "Each species is calculated as one molecule in vacuum, in its lowest form found. Molecules are chosen to fill series, and some have never been made.", "series": ["The ions of MMeBr, in the gas", "The ions of SeBrX, in the gas", "The ions of SeMeX, in the gas", "The ions of SeMe₂₋ₙBrₙ, in the gas"], "method": {"structure": "The lowest form found of the neutral, a singlet, from starts that the learned potential OrbMol-v2 proposed. It was relaxed in ωB97X-D3(BJ), in PySCF.", "cross_section": "The binary-encounter-Bethe (BEB) model of Kim and Rudd (Phys. Rev. A 50, 3954), a formula with no fitted constant, on the binding and kinetic energies of Hartree–Fock orbitals from PySCF 2.15.1. Those are in def2-TZVP. The level with the largest share (94%) of the orbital that ωB97X-D3(BJ)'s ion lacks is moved to ωB97M-V's vertical ionisation energy, as is any that lies above that, and the others keep Hartree–Fock's energies, which are often too deep. The rates depend strongly on those levels, so they're rougher than the peak. It's the total over all the ions that a collision gives, but leaves out excitation followed by autoionisation. Orbitals of like energies are listed together. Atoms beyond Ne have that basis uncontracted, and SBKJC core potentials, after Huo and Kim (Chem. Phys. Lett. 319, 576). Ionisation from those cores is left out.", "on_G₀W₀'s_levels": "The same sum, on ωB97X-D3(BJ)'s orbitals in that basis, with their binding energies from PySCF's G₀W₀ (density-fitted, by analytic continuation), and with no level moved. Each estimates a band of the photoelectron spectrum, without spin–orbit coupling, though beyond about 20 eV a real band often breaks up into satellites. Levels that DFT puts deeper than 40 eV only keep DFT's energies, and are marked so. A level's make-up is Löwdin's, in the free atoms' orbitals.", "dipole_and_polarisability": "ωB97M-V without its VV10 term, in PySCF, with all electrons in x2c-TZVPPall and diffuse functions. The polarisability is the electronic part alone, from the dipole in small static fields."}, "checks_against_measurements": ["On 13 measured peak cross sections of main-group molecules (etchants, CO2 and halides of Si, Ga, Ge and Sn), BEB on Hartree–Fock's levels is off by a mean of 1.54 Å² (20.6%), and it misses the limits that were set beforehand (20% in values, 50% in their differences, and 85% of those with the right sign). Its mean signed error is -9.8%, and its largest is 3.71 Å². Its differences between related molecules are 38% off, and 10 of the 11 that are clearly not zero have the right sign. On those 13, BEB on G₀W₀'s levels is off by 22.7%, and misses the limits too. On 7 more (alcohols, oxides of nitrogen and C2H2), which are too few to judge, the two are off by 12.5% and 20.6%, or 16.1% and 19.5% with a rough value for SiMe4.", "The rates, and the cross sections away from the peak, aren't checked.", "On 240 measured photoelectron bands up to 20 eV, of 50 small closed-shell molecules with no metal (matched in order), G₀W₀ is off by a mean of 0.24 eV (1.6%) and at most 1.0 eV, which passes the limit of 3% that was set beforehand. On 58 measured first bands of closed shells, many with heavy atoms, G₀W₀ is off by a mean of 0.15 eV (1.3%) and at most 0.5 eV, which passes the limit of 3% that was set beforehand. Radicals' aren't checked.", "On 16 measured polarisabilities (of hydrides, halides, three metallocenes and OsO4), ωB97M-V is off by a mean of 0.31 Å³ (3.6%), which passes the limit of 6% that was set beforehand, as do its trends. It had no case like this one, so this counts as unchecked."], "vertical_ionisation_energy_eV": {"ωB97M-V": 8.71, "PBE0-D3(BJ)": 8.6, "r²SCAN-D4": 8.53, "B2GP-PLYP-D3(BJ)": 8.66, "CCSD(T)": 8.74}, "Hartree–Fock_orbitals_[binding_eV,kinetic_eV,electrons]": [[9.0, 18.4, 2, "moved to the ionisation energy"], [11.0, 20.3, 2], [12.2, 17.1, 2], [12.6, 18.8, 2], [13.8, 21.2, 2], [16.5, 25.1, 4], [22.7, 20.1, 2], [27.0, 25.3, 2], [29.2, 14.4, 2], [306.7, 436.0, 2]], "BEB_cross_section_Å²": {"10 eV": 0.327, "12 eV": 0.95, "15 eV": 2.58, "20 eV": 5.27, "30 eV": 8.62, "50 eV": 11.0, "70 eV": 11.1, "100 eV": 10.4, "200 eV": 7.82, "500 eV": 4.39, "1000 eV": 2.61}, "its_peak": {"eV": 62, "Å²": 11.2}, "BEB_rate_coefficient_for_Maxwellian_electrons_m³_per_s": {"kT = 2 eV": {"value": 5.2e-16, "with_the_methods'_highest_and_lowest_ionisation_energies": [5.1e-16, 5.7e-16]}, "kT = 3 eV": {"value": 3.5e-15, "with_the_methods'_highest_and_lowest_ionisation_energies": [3.5e-15, 3.7e-15]}, "kT = 5 eV": {"value": 2e-14, "with_the_methods'_highest_and_lowest_ionisation_energies": [2e-14, 2.1e-14]}, "kT = 10 eV": {"value": 9.1e-14, "with_the_methods'_highest_and_lowest_ionisation_energies": [9e-14, 9.2e-14]}}, "on_G₀W₀'s_levels": {"G₀W₀_levels_[binding_eV,kinetic_eV,electrons,make-up]": [[8.7, 18.7, 2, "72% Se 4p, 24% Br 4p"], [10.6, 20.7, 2, "79% Br 4p"], [11.5, 17.3, 2, "75% Br 4p, 21% Se 4p"], [12.2, 19.7, 2, "41% Br 4p, 37% Se 4p"], [13.3, 21.7, 2, "33% Se 4p, 29% C 2p"], [15.4, 25.0, 4, "56% C 2p, 32% H 1s"], [20.4, 22.5, 2, "42% Se 4s"], [23.6, 25.0, 2, "32% Br 4s, 31% C 2s"], [25.3, 13.5, 2, "52% Br 4s, 27% Se 4s"], [280.6, 435.5, 2, "99% C 1s", "DFT's"]], "BEB_cross_section_Å²": {"10 eV": 0.316, "12 eV": 1.07, "15 eV": 2.9, "20 eV": 5.84, "30 eV": 9.52, "50 eV": 11.9, "70 eV": 12.0, "100 eV": 11.2, "200 eV": 8.37, "500 eV": 4.68, "1000 eV": 2.78}, "its_peak": {"eV": 61, "Å²": 12.1}, "BEB_rate_coefficient_for_Maxwellian_electrons_m³_per_s": {"kT = 2 eV": 5.7e-16, "kT = 3 eV": 3.9e-15, "kT = 5 eV": 2.2e-14, "kT = 10 eV": 1e-13}, "agreement": "Its first level, at 8.74 eV, is within 1% of ωB97M-V's vertical ionisation energy without its spin–orbit shift. Its peak is 8% above that on Hartree–Fock's levels, and its rate at kT = 3 eV is 11% above theirs."}, "in_ωB97M-V": {"dipole_moment_D": 2.05, "mean_polarisability_Å³": 9.65}, "atoms_in_ωB97X-D3(BJ)_Å": "Se 0.000 0.000 0.000; C -0.128 -0.067 -1.928; H -1.170 -0.005 -2.234; H 0.459 0.734 -2.372; H 0.287 -1.035 -2.219; Br -0.947 2.080 0.275", "run_times": ["ωB97X-D3(BJ) relaxations of a neutral species, with its vibrations, and its single points in four functionals and with spin–orbit coupling, and its ions at that structure, its Hartree–Fock orbitals and its dipole in small fields, in PySCF (6 atoms): 365 s on 4 vCPUs (AMD EPYC).", "ωB97X-D3(BJ) single points of a neutral and its cation, with the neutral's Hartree–Fock orbitals and G0W0 levels, in PySCF (6 atoms): 50 s on 4 vCPUs (AMD EPYC)."]}